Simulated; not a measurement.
{"formula": "VO2", "space_group": "P2_1/c", "property": "Bader charges", "method": {"name": "r²SCAN+U (U = 1 eV on V), with Bader's analysis of the density", "program": "our DFT code", "known_error": "In our tests on over 100 crystals, our DFT code's and VASP's mean charges of an element differed by 0.01 e in the median, and by about 0.3 e at most, in perchlorates, where our DFT code's match a calculation with all the electrons."}, "notes": ["Sites are numbered by element in the order of the structure's list, and are given only where an element's atoms differ by 0.05 e or more.", "A Bader charge is not an oxidation state: in a salt it's usually smaller, and in an alloy it also counts how the atoms share the space.", "Our own script averages the atoms' charges, and gives any maximum of the density on a bond between two like atoms of a non-metal or metalloid to those atoms.", "The remaining notes are on the crystal's structure and ground state.", "A crystal with this formula and space group has been made, but this one began from another, predicted structure, and needn't have the same arrangement of atoms.", "r²SCAN+U can choose the wrong magnetic order, or give one to a crystal that really has none.", "A U can give moments to a compound with one d electron that really has none, as it does the metal SrVO₃, and VO₂, whose ions really pair."], "caution": "The crystal's structure or ground state is in some doubt; see the notes after the results.", "structure": {"cell": {"a": 5.386, "b": 5.062, "c": 9.061, "beta": 90.24}, "sites": [["V", "4e", 0.0936, 0.1467, 0.1247], ["V", "4e", 0.394, 0.6305, 0.1325], ["O", "4e", 0.1115, 0.0384, 0.7302], ["O", "4e", 0.1457, 0.6876, 0.5033], ["O", "4e", 0.3475, 0.1701, 0.5133], ["O", "4e", 0.389, 0.546, 0.7246]], "relaxed_in": "r²SCAN+U (U = 1 eV on V)", "starting_structure": "a calculated one from the Materials Project"}, "values": {"mean_charges_e": {"V": 2.23, "O": -1.11}, "charges_of_unlike_sites_e": {"O1": -1.14, "O2": -1.07, "O3": -1.1, "O4": -1.14}, "mean_basin_volumes_Å3": {"V": 6.9, "O": 12.0}}, "ground_state": {"method": "r²SCAN+U", "program": "our DFT code", "energy_above_hull_meV_per_atom": 25, "magnetic_order": "ferromagnetic"}, "notes_on_the_results": {"notes": ["The remaining notes are on the crystal's structure and ground state.", "The crystal lies 25 meV per atom above another structure of this formula, one from our own calculations in space group P2_1/c too but with its atoms arranged differently.", "Another structure of this formula, a measured one (COD 3000344) in space group P2_1/c too but with its atoms arranged differently, lies 16 meV per atom below the crystal."]}, "run_times": {"this_property": ["Our DFT code, r²SCAN+U single point with Bader charges (24 atoms, 160 k-points, spin-polarised): 44 s on 16 vCPUs (AMD EPYC)."]}}